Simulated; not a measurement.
{"formula": "RbCrF6", "space_group": "R-3", "property": "lattice thermal conductivity", "of": {"temperature_K": 300}, "method": {"name": "harmonic phonons by finite displacements in r²SCAN+U", "program": "Our DFT code for the forces and phonopy 4.13 for the interpolation, with our own scripts for the force constants and sums", "known_error": "In our tests of r²SCAN, 11 of 136 crystals with a measured structure had an imaginary mode, and in 7 crystals whose lowest mode was at 20i to 73i cm⁻¹, VASP's lay within 9 cm⁻¹ of it."}, "notes": ["Wavevectors q are in the reciprocal axes of the conventional cell.", "The remaining notes are on the crystal's structure and ground state.", "In our tests on five chlorides and bromides, the gap in r²SCAN with a U was up to 1.5 eV too narrow. We have tested no fluoride, whose gap may be several eV too narrow.", "r²SCAN+U can choose the wrong magnetic order, or give one to a crystal that really has none."], "caution": "Some of these results are doubtful; see the notes after them.", "values": {"conductivity_W_per_m_K": null}, "structure": {"cell": {"a": 7.46, "c": 7.44}, "sites": [["Rb", "3a", 0, 0, 0], ["Cr", "3b", 0, 0, 0.5], ["F", "18f", 0.0591, 0.2165, 0.6371]], "relaxed_in": "r²SCAN+U (U = 1 eV on Cr)", "starting_structure": "a calculated one from the Materials Project"}, "ground_state": {"method": "r²SCAN+U", "program": "our DFT code", "energy_above_hull_meV_per_atom": 0, "magnetic_order": "ferromagnetic", "kind_of_order_is_decided_in_this_method": false}, "notes_on_the_results": {"notes": ["No conductivity was calculated, since the Boltzmann equation needs every phonon to be real.", "There are imaginary modes at 4 of the 4 wavevectors that were calculated. The lowest calculated mode is 286i cm⁻¹ at q = (1/2, 0, 1/2). It has 97% of its kinetic energy on F. F moves furthest. So the crystal, as calculated, would distort at 0 K. But the noise in the force constants is put at 0.15 eV/Å², far above the usual. With a Hubbard U that can mean that the slightest shifts rearrange the electrons, so that the forces aren't proportional to them. The size of that frequency then means little.", "With a Hubbard U, so large an imaginary mode, beside unusually noisy force constants, may mean that the electrons' calculated state is itself unstable, or nearly so, to an order of charges or orbitals that its cell or symmetry leaves out. It then doesn't show that the real crystal distorts. So none of its frequencies counts as a value.", "The remaining notes are on the crystal's structure and ground state.", "The magnetic order is undecided, since the lowest states are too close to rank with confidence."]}, "run_times": {"this_property": ["Our DFT code, r²SCAN+U single point, 43 runs (spin-polarised): from 33 s (8 atoms, 576 k-points) to 2.2 min (16 atoms, 288 k-points) on 16 vCPUs (AMD EPYC), summing to 62 min.", "Our DFT code, PBEsol+U single point, 5 runs (8 atoms, spin-polarised): from 5 s (81 k-points) to 13 s (432 k-points) on 4 vCPUs (AMD EPYC), summing to 37 s.", "Our DFT code, PBEsol+U search for the lowest filling of the orbitals, 2 runs (8 atoms, 3×3×3 k-mesh, spin-polarised, light settings): 3 to 25 s each on 4 vCPUs (AMD EPYC).", "Our DFT code, PBEsol+U relaxation, 2 runs (8 atoms, 160 k-points, spin-polarised): 9 s (2 steps) and 25 s (12 steps) on 4 vCPUs (AMD EPYC).", "Our DFT code, PBEsol+U relaxation (8 atoms, 320 k-points, spin-polarised, 2 steps): 8 s on 16 vCPUs (AMD EPYC).", "Our DFT code, PBEsol+U single point with band energies (8 atoms, 320 k-points, bands at 179 k-points, spin-polarised): 8 s on 16 vCPUs (AMD EPYC).", "Our DFT code, PBEsol+U single point with band energies (8 atoms, 320 k-points, bands at 33 k-points, spin-polarised): 18 s on 4 vCPUs (AMD EPYC).", "Our DFT code, PBEsol+U DFPT permittivity and Born charges with their ground state (8 atoms, 160 k-points, further k-points of its own for the field's response, spin-polarised): 20 s on 16 vCPUs (AMD EPYC).", "phonopy, phonon spectrum and thermal properties from given force constants (8 atoms): 3 s on 4 vCPUs (AMD EPYC).", "phonopy, phonon density of states from given force constants (8 atoms): 2 s on 4 vCPUs (AMD EPYC).", "Together these used 17 vCPU-hours."]}}